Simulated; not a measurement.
{"formula": "Np2CmO6", "space_group": "C2", "property": "electric field gradients and quadrupole couplings", "method": {"name": "r²SCAN+U (U = 1 eV on Np)", "program": "dft", "known_error": "In our tests on 74 crystals, none a known magnet or with a U, 83 quadrupole couplings lay typically 10% from the measured ones, but small ones can be far off, and in four salts with nearly degenerate d orbitals Fe's Mössbauer splittings were mostly 1.6 to 3 times too large."}, "notes": ["The gradients are for atoms at rest. Vzz is the tensor's principal value of largest size. A coupling is the size of eQVzz/h, for the isotope's tabulated quadrupole moment Q (Stone, IAEA, INDC(NDS)-0833, 2021). A site's number counts its element's sites in the structure's order.", "Spin–orbit coupling is left out, which can move the gradients at and beside Np and Cm. In our tests it moved some heavy elements' by next to nothing, and Bi's in Bi₂Se₃ by over half.", "The gradients are those of the magnetic state, whose order, uneven filling of the orbitals or slight distortion can give a site a gradient or an asymmetry that the structure's symmetry forbids. Where it makes a site's atoms differ, the largest is given. An NQR line leaves out the hyperfine field of that order, which would split it.", "The remaining notes are on the crystal's structure and ground state.", "Nearly all the compounds of Cm from which the hull is built are copies of like elements' compounds, so a missing competing phase is likelier than usual.", "The ground state's moments on neptunium are the spins alone, without the orbital moments that spin–orbit coupling brings. The real moments on neptunium, and their order, may be quite different, or they may vanish.", "The ground state's two gaps alone don't show whether spin–orbit coupling has inverted the bands.", "With spin–orbit coupling a gap in r²SCAN+U is usually too narrow, unless the bands are inverted, so it needn't be nearer the real one than the gap without.", "r²SCAN+U can choose the wrong magnetic order, or give one to a crystal that really has none.", "With a U, an order of the f orbitals can distort a crystal far more than it really does."], "caution": "The crystal's structure or ground state is in some doubt; see the notes after the results.", "structure": {"cell": {"a": 19.46, "b": 3.926, "c": 6.758, "beta": 110.25}, "sites": [["Np", "4c", 0.0824, 0, 0.4185], ["Np", "4c", 0.0832, 0.4978, 0.9115], ["Cm", "4c", 0.2499, 0, 0.2586], ["O", "4c", 0.033, 0.5035, 0.2021], ["O", "4c", 0.0452, 0.9941, 0.7115], ["O", "4c", 0.1141, 0.0149, 0.117], ["O", "4c", 0.116, 0.4913, 0.6129], ["O", "4c", 0.1961, 0.5085, 0.0246], ["O", "4c", 0.2048, 0.9955, 0.5441]], "relaxed_in": "r²SCAN+U (U = 1 eV on Np)", "starting_structure": "a guess, made by putting other elements into another crystal's structure, with its cell estimated from like compounds, by learned potentials and a fit to DFT's volumes"}, "values": {"sites": {"Np1": {"Vzz_1e21_V_per_m2": null}, "Np2": {"Vzz_1e21_V_per_m2": null}, "Cm": {"Vzz_1e21_V_per_m2": null}, "O1": {"Vzz_1e21_V_per_m2": 2.5, "asymmetry": 0.51, "Vzz_axis": "towards a neighbouring Np", "isotope": "17O", "quadrupole_coupling_size_MHz": 1.55, "highest_NQR_line_MHz": 0.444}, "O2": {"Vzz_1e21_V_per_m2": 0.95, "asymmetry": 0.56, "Vzz_axis": "at 41° to its shortest bond (to Np)", "isotope": "17O", "quadrupole_coupling_size_MHz": 0.59, "highest_NQR_line_MHz": 0.168}, "O3": {"Vzz_1e21_V_per_m2": -1.41, "asymmetry": 0.51, "Vzz_axis": "at 90° to its shortest bond (to Np)", "isotope": "17O", "quadrupole_coupling_size_MHz": 0.875, "highest_NQR_line_MHz": 0.251}, "O4": {"Vzz_1e21_V_per_m2": 1.32, "asymmetry": 0.5, "Vzz_axis": "towards a neighbouring Np", "isotope": "17O", "quadrupole_coupling_size_MHz": 0.82, "highest_NQR_line_MHz": 0.235}, "O5": {"Vzz_1e21_V_per_m2": 1.91, "asymmetry": 0.36, "Vzz_axis": "towards a neighbouring Np", "isotope": "17O", "quadrupole_coupling_size_MHz": 1.18, "highest_NQR_line_MHz": 0.346}, "O6": {"Vzz_1e21_V_per_m2": -0.45, "asymmetry": 0.41, "Vzz_axis": "at 69° to its shortest bond (to Np)", "isotope": "17O", "quadrupole_coupling_size_MHz": 0.276, "highest_NQR_line_MHz": 0.08}}}, "ground_state": {"method": "r²SCAN+U", "program": "dft", "energy_above_hull_meV_per_atom": 17, "magnetic_order": "ferromagnetic"}, "notes_on_the_results": {"notes": ["In 10²¹ V/m², Vzz comes out as +8.64 (asymmetry 0.67) at Np1, +19.4 (asymmetry 0.38) at Np2 and +6.2 (asymmetry 0.62) at Cm. That isn't given as a value, since the f shell may be partly filled, and this calculation can't be relied on for which of its orbitals are filled.", "By Löwdin's projections, O1's p orbital along the axis of Vzz holds 1.53 electrons, and the two across it 1.62 each on average; O3's p orbital along the axis of Vzz holds 1.65 electrons, and the two across it 1.60 each on average; O5's p orbital along the axis of Vzz holds 1.53 electrons, and the two across it 1.63 each on average. These counts move charge from anions to cations, so they compare only between sites with like neighbours, and to about 0.03 electron. In our tests an imbalance of under 0.2 electron followed the gradient poorly.", "The remaining notes are on the crystal's structure and ground state.", "The crystal's relaxation began in space group P-3m1 with 9 atoms in the primitive cell, and didn't keep that symmetry.", "The electrons with a U may settle in several states, and the search for others didn't end, so a lower one may have been missed."]}, "run_times": {"this_property": ["r²SCAN+U single point with electric field gradients (36 atoms, 384 k-points, spin-polarised): 92 min on 16 vCPUs (Intel Xeon).", "r²SCAN+U single point (36 atoms, 384 k-points, spin-polarised): 20 min on 32 vCPUs (Intel Xeon).", "Together these used 35 vCPU-hours."]}}